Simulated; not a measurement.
{"formula": "C18H12F4MnN2O6", "space_group": "P-1", "property": "Bader charges", "method": {"name": "r²SCAN+rVV10, with Bader's analysis of the density", "program": "our DFT code", "known_error": "In our tests on over 100 crystals, our DFT code's and VASP's mean charges of an element differed by 0.01 e in the median, and by about 0.3 e at most, in perchlorates, where our DFT code's match a calculation with all the electrons."}, "notes": ["Sites are numbered by element in the order of the structure's list, and are given only where an element's atoms differ by 0.05 e or more.", "A Bader charge is not an oxidation state: in a salt it's usually smaller, and in an alloy it also counts how the atoms share the space.", "Our own script averages the atoms' charges, and gives any maximum of the density on a bond between two like atoms of a non-metal or metalloid to those atoms.", "The remaining notes are on the crystal's structure and ground state.", "Without a U, the gap in r²SCAN+rVV10 of a compound with moments on an open d shell can be several times too narrow.", "r²SCAN+rVV10 can choose the wrong magnetic order, or give one to a crystal that really has none."], "caution": "The crystal's structure or ground state is in some doubt; see the notes after the results.", "values": {"mean_charges_e": {"N": -1.35, "H": 0.27, "Mn": 1.57, "C": 0.45, "O": -1.27, "F": -0.68}, "charges_of_unlike_sites_e": {"H1": 0.09, "H2": 0.09, "H3": 0.1, "H4": 0.1, "H5": 0.63, "H6": 0.63, "C1": -0.01, "C2": -0.01, "C3": 0.54, "C4": 0.54, "C5": -0.02, "C6": 1.81, "C7": 0.05, "C8": 0.59, "C9": 0.59}, "mean_basin_volumes_Å3": {"N": 14.7, "H": 4.3, "Mn": 10.3, "C": 8.7, "O": 17.0, "F": 15.5}}, "structure": {"cell": {"a": 6.893, "b": 7.869, "c": 8.135, "alpha": 93.4, "beta": 109.57, "gamma": 87.85}, "sites": [["N", "2i", 0.0023, 0.1905, 0.8024], ["H", "2i", 0.128, 0.7692, 0.6283], ["H", "2i", 0.1245, 0.3757, 0.9958], ["H", "2i", 0.1276, 0.5972, 0.8002], ["H", "2i", 0.1264, 0.9723, 0.412], ["H", "2i", 0.3428, 0.868, 0.9012], ["H", "2i", 0.3866, 0.9336, 0.0928], ["Mn", "1a", 0, 0, 0], ["C", "2i", 0.0009, 0.436, 0.5632], ["C", "2i", 0.0695, 0.7289, 0.4917], ["C", "2i", 0.0677, 0.8454, 0.3702], ["C", "2i", 0.0703, 0.3484, 0.8561], ["C", "2i", 0.0717, 0.4731, 0.7437], ["C", "2i", 0.3676, 0.1977, 0.267], ["C", "2i", 0.4343, 0.3548, 0.3871], ["C", "2i", 0.4616, 0.3518, 0.5635], ["C", "2i", 0.4738, 0.5056, 0.3254], ["O", "2i", 0.1779, 0.1673, 0.2147], ["O", "2i", 0.285, 0.8703, 0.9959], ["O", "2i", 0.5049, 0.1115, 0.2307], ["F", "2i", 0.4258, 0.2083, 0.6282], ["F", "2i", 0.4511, 0.5137, 0.1561]], "relaxed_in": "r²SCAN+rVV10", "starting_structure": "a measured one from the Crystallography Open Database"}, "ground_state": {"method": "r²SCAN+rVV10", "program": "our DFT code", "energy_above_hull_meV_per_atom": 283, "magnetic_order": "ferromagnetic", "kind_of_order_is_decided_in_this_method": false}, "notes_on_the_results": {"notes": ["The remaining notes are on the crystal's structure and ground state.", "Its volume ends 10% smaller than in the measured structure from which it began. The calculation leaves out thermal and zero-point expansion.", "The magnetic order is undecided, since the lowest states are too close to rank with confidence."]}, "run_times": {"this_property": ["Our DFT code, r²SCAN+rVV10 single point with Bader charges (43 atoms, 120 k-points, spin-polarised): 1.7 min on 16 vCPUs (AMD EPYC)."]}}